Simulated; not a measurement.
{"formula": "Y3RhAl3Sn2", "space_group": "P-62m", "property": "Bader charges", "method": {"name": "r²SCAN, with Bader's analysis of the density", "program": "our DFT code", "known_error": "In our tests on over 100 crystals, our DFT code's and VASP's mean charges of an element differed by 0.01 e in the median, and by about 0.3 e at most, in perchlorates, where our DFT code's match a calculation with all the electrons."}, "notes": ["A Bader charge is not an oxidation state: in a salt it's usually smaller, and in an alloy it also counts how the atoms share the space.", "Our own script averages the atoms' charges, and gives any maximum of the density on a bond between two like atoms of a non-metal or metalloid to those atoms.", "Electrons between the atoms, as in an electride, count as an atom's unless the density has a maximum there.", "The values leave out spin–orbit coupling."], "structure": {"cell": {"a": 7.219, "c": 4.342}, "sites": [["Y", "3f", 0.3965, 0, 0], ["Rh", "1a", 0, 0, 0], ["Al", "3g", 0.7808, 0, 0.5], ["Sn", "2d", "1/3", "2/3", 0.5]], "relaxed_in": "r²SCAN", "starting_structure": "a calculated one from the Alexandria database"}, "values": {"mean_charges_e": {"Y": 1.58, "Rh": -3.15, "Al": 0.84, "Sn": -2.05}, "mean_basin_volumes_Å3": {"Y": 16.4, "Rh": 32.4, "Al": 14.3, "Sn": 35.7}}, "ground_state": {"method": "r²SCAN", "program": "our DFT code", "energy_above_hull_meV_per_atom": 54, "magnetic_order": "none"}, "run_times": {"this_property": ["Our DFT code, r²SCAN single point with Bader charges (9 atoms, 588 k-points): 28 s on 4 vCPUs (AMD EPYC)."]}}